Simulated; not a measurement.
{"formula": "Hf4RhAu", "space_group": "P4/mmm", "property": "electric field gradients and quadrupole couplings", "method": {"name": "r²SCAN", "program": "dft", "known_error": "These runs use's own PAW data, which differ from the ground state's."}, "notes": ["The gradients are for atoms at rest. Vzz is the tensor's principal value of largest size. A coupling is the size of eQVzz/h, for the isotope's tabulated quadrupole moment Q (Stone, IAEA, INDC(NDS)-0833, 2021). A site's number counts its element's sites in the structure's order.", "Spin–orbit coupling is left out, which can move the gradients at and beside Hf and Au. In our tests it moved some heavy elements' by next to nothing, and Bi's in Bi₂Se₃ by over half."], "caution": "Some of these results are doubtful; see the notes after them.", "structure": {"cell": {"a": 3.236, "c": 11.162}, "sites": [["Hf", "2g", 0, 0, 0.3309], ["Hf", "2h", 0.5, 0.5, 0.1482], ["Rh", "1a", 0, 0, 0], ["Au", "1d", 0.5, 0.5, 0.5]], "relaxed_in": "r²SCAN", "starting_structure": "a calculated one from the Alexandria database"}, "values": {"sites": {"Hf1": {"Vzz_1e21_V_per_m2": 9.91, "asymmetry": 0.0, "isotope": "177Hf", "quadrupole_coupling_size_MHz": 807, "highest_NQR_line_MHz": 173}, "Hf2": {"Vzz_1e21_V_per_m2": null}, "Rh": {"Vzz_1e21_V_per_m2": -3.04, "asymmetry": 0.0}, "Au": {"Vzz_1e21_V_per_m2": -21.3, "asymmetry": 0.0, "Vzz_axis": "along c", "isotope": "197Au", "quadrupole_coupling_size_MHz": 282, "highest_NQR_line_MHz": 141}}}, "ground_state": {"method": "r²SCAN", "program": "dft", "energy_above_hull_meV_per_atom": 0, "magnetic_order": "none"}, "notes_on_the_results": {"notes": ["In 10²¹ V/m², Vzz comes out as +0.69 (asymmetry 0.00) at Hf2. That isn't given as a value, since it changes much with the k-points.", "By Löwdin's projections in the DFT code, Au's d orbitals hold 9.54 electrons, and dxy + dx²−y² − (dxz + dyz)/2 − dz² is +0.01, with z along the axis of Vzz. These counts move charge from anions to cations, so they compare only between sites with like neighbours, and to about 0.03 electron. A positive imbalance makes Vzz more positive, but uneven p orbitals, which aren't counted, often outweigh it.", "The gradient at Au is less sure than the known error says. Those of linear gold(I) were 11 to 38% too small, and those of square-planar gold(III) up to 1.9 mm/s off, most of all where the measured one is near zero.", "At Hf1 and Rh, a coarser mesh of k-points may change the gradient by up to a quarter, or by 0.04 × 10²¹ V/m² where it is small."]}, "run_times": {"this_property": ["r²SCAN single point with electric field gradients (6 atoms, 3,240 k-points): 37 s on 4 vCPUs (Intel Xeon).", "r²SCAN single point with electric field gradients on a coarser k-mesh as a check (6 atoms, 1,568 k-points): 44 s on 4 vCPUs (Intel Xeon).", "r²SCAN single point (6 atoms, 726 k-points): 21 s on 4 vCPUs (AMD EPYC).", "Together these used 6.8 vCPU-minutes."]}}